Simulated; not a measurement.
{"formula": "ScPd2Al", "space_group": "Fm-3m", "property": "Raman spectrum", "method": {"name": "harmonic modes at Γ, from force constants by perturbation theory in r²SCAN", "program": "The DFT code, with our own scripts for the modes and their symmetries", "known_error": "In our tests on 8 metals, half of 23 measured Raman lines were met within 2.1%, but three were 13 to 15% off."}, "notes": ["The lines' areas aren't calculated.", "The k-points can move a metal's low modes far: in our tests a denser mesh raised one by half in one metal, and made a large imaginary one real in another."], "caution": "Some of these results are doubtful; see the notes after them.", "structure": {"cell": {"a": 6.342}, "sites": [["Sc", "4a", 0, 0, 0], ["Pd", "8c", 0.25, 0.25, 0.25], ["Al", "4b", 0.5, 0.5, 0.5]], "relaxed_in": "r²SCAN", "starting_structure": "a calculated one from the Materials Project"}, "values": {"lines_allowed_by_symmetry": 1, "strongest_line_cm-1": 101, "strongest_line_percent_of_area": null, "strongest_line_efficiency_1e-9_per_cm_per_sr": null, "total_efficiency_1e-9_per_cm_per_sr": null, "lines": [{"frequency_cm-1": 101, "symmetry": "T2g", "kinetic_energy_and_motion": "Pd 100%"}], "optical_modes_by_where_symmetry_allows_them": {"Raman": "T2g", "infrared": "2T1u"}}, "ground_state": {"method": "r²SCAN", "program": "dft", "energy_above_hull_meV_per_atom": 0, "magnetic_order": "none"}, "notes_on_the_results": {"notes": ["In r²SCAN the crystal has no gap, so any laser would be in resonance.", "A separate calculation of its harmonic spectrum, by frozen waves, found no imaginary mode at its own wavevectors.", "The remaining notes are on the crystal's structure and ground state.", "Learned potentials relaxed some other structures of this formula and put them higher, and DFT didn't calculate them, so one may still be lower."]}, "run_times": {"this_property": ["r²SCAN DFPT Γ-point phonons with their ground state (4 atoms, 15×15×15 k-mesh): 1.9 min on 16 vCPUs (Intel Xeon)."]}}